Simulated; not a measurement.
{"formula": "ScMgAu", "space_group": "Pnma", "property": "orbital make-up of the electronic states", "method": {"name": "r²SCAN, with Löwdin's projections of the states", "program": "our DFT code", "known_error": "In our tests on 61 crystals, our DFT code and VASP agreed within 0.05 eV on a centre and 1 point on a share nine times in ten, but another choice of orbitals often changes a share by 10 to 60% of itself, and typically moves a centre by 0.1 eV, or by 0.3 for an early metal's d and 0.7 for a metal's p."}, "notes": ["Our DFT code projects the states on free atoms' orbitals, made orthogonal by Löwdin's method, and our own script averages over energy, so counts and shares are approximate.", "A shell's centre is the mean energy of the middle 80% of its filled states, over all its element's atoms, and its marks are the means around their 10% and 90% points. Its count includes its share of the bonds, so a formally empty shell has one too.", "Energies are from the Fermi level, and states are counted down to −12 eV, or −17 for Sc 3d. A shell may have gaps between its marks, so its centre is a mean and needn't be a level. Weight in a distant band can pull a mark far out, and the centre too.", "Densities of states are of both spins, and are converged to about 5%, except beside narrow peaks and in dips. Those at the Fermi level are averaged over about 0.1 eV, so beside a steep edge they take in its tail.", "The rest of the states lies in shells that aren't named, such as most elements' outer s, or in no orbital, as between the atoms. Most metals' empty p shells aren't projected on, so their neighbours' counts and shares take in part of that weight.", "The d shell of Sc is wide enough to take in part of the neighbours' states, so its weight in the filled states and at the Fermi level can be too high.", "These states are calculated without spin–orbit coupling, which would split Au 5d."], "structure": {"cell": {"a": 5.914, "b": 4.741, "c": 8.431}, "sites": [["Sc", "4c", 0.2002, 0.25, 0.0795], ["Mg", "4c", 0.0168, 0.25, 0.7231], ["Au", "4c", 0.2292, 0.25, 0.4107]], "relaxed_in": "r²SCAN", "starting_structure": "a calculated one from the Open Quantum Materials Database"}, "values": {"filled_shells": {"Sc 3d": {"electrons_per_atom": 2.1, "centre_eV": -1.89, "lower_mark_eV": -5.3, "upper_mark_eV": -0.2}, "Au 5d": {"electrons_per_atom": 9.6, "centre_eV": -5.17, "lower_mark_eV": -5.6, "upper_mark_eV": -4.6}}, "states_at_the_fermi_level_per_eV_per_atom": 0.48, "mean_states_per_eV_per_atom_in_ranges_from_the_fermi_level": {"−1.5 to 0 eV": 0.53, "−0.3 to 0 eV": 0.56, "0 to 0.3 eV": 0.52, "0 to 1.5 eV": 0.46}, "shares_at_the_fermi_level_percent": {"Sc 3d": 60, "Au 5d": 3, "the rest": 36}, "states_at_the_fermi_level_per_eV_per_atom_of_its_element": {"Sc 3d": 0.88, "Au 5d": 0.046}}, "ground_state": {"method": "r²SCAN", "program": "our DFT code", "energy_above_hull_meV_per_atom": 0, "magnetic_order": "none"}, "notes_on_the_results": {"notes": ["Within 1.5 eV of the Fermi level the density of states, per eV and atom and averaged over about 0.1 eV, is highest (0.86) at −0.45 eV. It stays above half of that from −0.83 to +0.58 eV. Within 1.5 eV of the Fermi level it is lowest (0.29) at +1.30 eV."]}, "run_times": {"this_property": ["Our DFT code, r²SCAN single point with density of states (12 atoms, 240 k-points, 1,232-point k-mesh for the density of states): 52 s on 16 vCPUs (Intel Xeon)."]}}